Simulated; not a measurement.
{"formula": "Rb2MnSc2S6", "space_group": "C2/m", "property": "band gap", "method": {"name": "HSE06, without phonons or spin–orbit coupling", "program": "dft", "known_error": "In our tests on 44 magnetic insulators of 3d metals, HSE06 missed the measured gap, mostly an edge of absorption, by 0.7 eV on average, and was usually too wide."}, "notes": ["The least direct gap is taken within one spin.", "HSE06's band edges were sought on its k-mesh, at points where the ground state's bands lie at or near their edges, and where its own levels pointed to a narrower gap. So a place that symmetry doesn't fix is usually taken from those bands, and is only rough.", "Coordinates of k are in the reciprocal axes of the conventional cell.", "The remaining notes are on the crystal's structure and ground state.", "r²SCAN can choose the wrong magnetic order, or give one to a crystal that really has none."], "caution": "The crystal's structure or ground state is in some doubt; see the notes after the results.", "structure": {"cell": {"a": 6.38, "b": 10.976, "c": 8.09, "beta": 106.16}, "sites": [["Rb", "4g", 0, 0.1718, 0], ["Mn", "2c", 0, 0, 0.5], ["Sc", "4h", 0, 0.3327, 0.5], ["S", "4i", 0.2497, 0, 0.3255], ["S", "8j", 0.2189, 0.155, 0.6762]], "relaxed_in": "r²SCAN", "starting_structure": "a calculated one from the Alexandria database"}, "values": {"band_gap_eV": 1.22, "gap_type": "indirect", "valence_top_at": "Γ", "conduction_bottom_at": "near k = (0.21, 0.57, 0.15)", "least_direct_gap_eV": 1.35, "least_direct_gap_at": "zone-boundary point k = (0, 0, 0.5)"}, "ground_state": {"method": "r²SCAN", "program": "dft", "energy_above_hull_meV_per_atom": 31, "band_gap_eV": 0.94, "magnetic_order": "ferromagnetic", "kind_of_order_is_decided_in_this_method": false}, "notes_on_the_results": {"notes": ["Both edges belong to the majority spin.", "The remaining notes are on the crystal's structure and ground state.", "The magnetic order is undecided, since the lowest states are too close to rank with confidence."]}, "run_times": {"this_property": ["HSE06 single point with band energies, 2 runs (11 atoms, 30 k-points, bands at 5 k-points, spin-polarised): 34 to 44 s each on 16 vCPUs.", "PBEsol+U single point, 6 runs (11 atoms, 12 k-points, spin-polarised): 11 to 14 s each on 4 vCPUs (Intel Xeon), summing to 76 s.", "PBEsol+U search for the lowest filling of the orbitals (11 atoms, 12 k-points, spin-polarised, light settings): 9 s on 4 vCPUs (Intel Xeon).", "Together these used 26 vCPU-minutes."]}}